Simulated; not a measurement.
{"formula": "Cu3SnO4", "space_group": "Cm", "property": "surface energy and work function", "of": {"face": "(1 1 0)", "terminations": ["half a plane of Cu, with O at 0.96 Å beneath it as cut", "half a plane of Cu, with O at 0.18 Å beneath it as cut"]}, "method": {"name": "r²SCAN on a slab", "program": "dft", "known_error": "In our r²SCAN tests on four faces of Fe and Ni, work functions were 0.25 to 1.0 eV too low, and Fe's mean surface energy matched measurement; other magnets' are untested."}, "notes": ["The slab was started in the crystal's magnetic order, and no other was tried at the face.", "The surface stress is rough: in our test on one face of a metal, it went from 0.8 to 1.9 N/m with the mesh and the thickness.", "The cut leaves half of one plane on each side, and a face that ends in a whole plane can have very different values.", "The cut breaks 14.6 Cu–O (1.86 to 2.27 Å), 8.3 Cu–Cu (2.65 to 2.82 Å) and 4.2 Cu–Sn (2.96 Å) bonds per nm², for the two new faces together.", "The slab's two sides differ, so its energy and stress are their means, and any pair of numbers is in the order of the terminations.", "The slab is bare and stoichiometric. A learned potential (PET-OMat) chose its cut and starting positions, from which r²SCAN relaxed it, with its middle held. A reconstruction may have been missed, and no other thickness was tried.", "The values leave out spin–orbit coupling.", "The remaining notes are on the crystal's structure and ground state.", "r²SCAN binds monovalent Cu in oxides too weakly against divalent Cu and the metal, by about 0.1 eV for each Cu atom in our test against measurement. So it makes Cu₂O unstable against CuO and Cu, though the real one is stable.", "Without a U, r²SCAN can turn an insulating oxide or halide with moments into a metal.", "r²SCAN can give a metal moments that are too large, or that the real one lacks, and can choose the wrong order."], "caution": "Some of these results are doubtful; see the notes after them.", "structure": {"cell": {"a": 6.558, "b": 6.543, "c": 5.63, "beta": 123.13}, "sites": [["Cu", "2a", 0, 0, 0], ["Cu", "4b", 0.0386, 0.2155, 0.6288], ["Sn", "2a", 0.5965, 0, 0.1827], ["O", "2a", 0.5002, 0, 0.4565], ["O", "2a", 0.9584, 0, 0.3448], ["O", "4b", 0.4524, 0.2247, 0.9046]], "relaxed_in": "r²SCAN", "starting_structure": "a guess, made by putting other elements into a known structure and scaling its cell", "slab": {"atoms": 96, "thickness_A": 12.6, "surface_cell": {"a": 9.26, "b": 11.26, "gamma": 67.2}}}, "values": {"mean_surface_energy_J_per_m2": 0.48, "work_function_eV": [5.69, 5.32], "mean_tensile_surface_stress_averaged_over_directions_N_per_m": 0.0, "outer_atoms_move_out_from_slab_middle_A": [{"Cu": -1.18}, {"Cu": -0.55}]}, "ground_state": {"method": "r²SCAN", "program": "dft", "energy_above_hull_meV_per_atom": 270, "magnetic_order": "ferromagnetic", "kind_of_order_is_decided_in_this_method": false}, "notes_on_the_results": {"notes": ["Relaxing forms new Cu–O bonds of 1.83 Å in place of severed ones.", "It moves O atoms by up to 1.4 Å, so the values are of a face that has rearranged, and may no longer end as it was cut.", "The remaining notes are on the crystal's structure and ground state.", "The crystal's relaxation began in space group I-42m with 8 atoms in the primitive cell, and didn't keep that symmetry.", "The magnetic order is undecided, since the lowest states are too close to rank with confidence."]}, "run_times": {"this_property": ["The learned potential PET-OMat, first guess at the structure, which DFT may not use (16 atoms): 13 s on 4 vCPUs (AMD EPYC).", "The learned potential PET-OMat, screening and relaxations of candidate slabs, 3 runs (at most 96 atoms): from 2.8 min (1 face) to 5.3 min (12 faces) on 16 vCPUs (Intel Xeon), summing to 11 min.", "r²SCAN relaxation in a fixed cell, 3 runs (spin-polarised, cell with vacuum): from 1.7 min (32 atoms, 42 k-points, 6 steps) to 11 min (96 atoms, 16 k-points, 7 steps) on 16 vCPUs (AMD EPYC), summing to 16 min.", "r²SCAN single point, 6 runs (spin-polarised): from 86 s (16 atoms, 1,134 k-points) to 9.8 min (96 atoms, 30 k-points, cell with vacuum) on 16 vCPUs (AMD EPYC), summing to 24 min.", "Together these used 14 vCPU-hours.", "These runs were for 3 cuts of its faces together."]}}